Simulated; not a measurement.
{"material": "HfO2 with Sb on 18.8% of the cation sites and compensating vacancies on 4.69% of the O sites, stress-free", "series": ["HfO2 with 6 X on cation sites and 3 anion vacancies, in a cell of 32 formula units, stress-free: the element X changes", "Fluorite oxides with 6 Sb on cation sites and 3 anion vacancies, in a cell of 32 formula units, stress-free: the host changes", "HfO2 with 2n Sb on cation sites and n anion vacancies, in a cell of 32 formula units, stress-free: the number n changes"], "method": "Plane-wave PAW DFT in our DFT code, with static nuclei, in a neutral periodic cell of 32 formula units, Hf26Sb6O61. Structures were searched with the learned potential PET-MAD, which also proposed the steps, and relaxed on r²SCAN+rVV10's forces at the k-point (¼, ¼, ¼). Values in r²SCAN, PBEsol and LDA are each relaxed again in that functional, on its own lattice, and HSE06's are single points on the r²SCAN+rVV10 structures. Energies, gaps and charges are taken on four k-points that include Γ, after a search for lower electronic states, which also tries spin in the main method, and in the others if the gap is narrow. A gap is between the last filled and the first empty level there, a defect's included. The smooth cutoff is centred at 570 eV, or 510 eV in HSE06. The cell's edges are free and its angles held. The polar phase's long axis is a, its polar and spacer layers alternate along b, and its polar axis is c. Space groups are those of the pure oxides. The starting state was tested for a plateau by relaxing its atoms further, towards 0.001 eV/Å, and then its cell if they moved, and any fall of over 0.5 meV per formula unit was kept. The reversed states and any minimum on a route weren't tested so. The cations are in one fixed quasi-random arrangement. Coordinations are Hoppe's effective ones, with their weighted bond lengths. The dopants' and vacancies' sites aren't searched again in the reversed state, so it can differ in energy. Uniform reversal is a climbing elastic band on which the rows of anions along c are held in step, as is the ions' net shift along a and b. The atoms are otherwise free. A barrier is its top over the starting state. That top wasn't tested for a second unstable direction, so a lower way may lie beside it. The polarisation is half the charge that a reversal moves along c, by Berry phases. Those phases, and the images' and the reversed state's energies, are at (¼, ¼, ¼). The steepest slope is the field along c at which the band's own path would run downhill throughout. Nothing is relaxed in a field, so it only estimates the intrinsic coercive field. Real films switch by nuclei and moving walls, at lower fields. The free path holds no atoms, and its barrier depends on the cell's size. It was searched with PET-MAD, on which its way between the saddles rests. The other methods have only the saddle that is highest in the main one.", "known_errors": ["The checks against measurements give mean differences, for r²SCAN+rVV10 unless another method is named. Our marks were set beforehand. A value's is in brackets, and changes between compositions or stresses have to be within 50% of their size, with 80% going the right way.", "The polarisation by the tetragonal route, against spontaneous ones inferred from Y-doped HfO2 films: 12% off on 3 values (mark 20%). This met our marks.", "That polarisation, against √3 times the remanent one of (111) HfO2 films with Ce, Y or Zr: 2.1 times as large on 5 values (mark 20%); the changes are 46% off; 2 of 2 go the right way. This missed our marks. A remanent value counts only the part of a film that is polar and switches.", "The steepest slope of a uniform reversal's energy against its polarisation, on the route where it's least, against the coercive fields along c of (111) HfO2 films with Ce, Y or Zr: 7.7 times as large on 5 values (mark 50%). This missed our marks. Films switch by nuclei and moving walls.", "Barriers have no measured values. Other dopants weren't checked, nor the effects of vacancies or strain.", "VASP's r²SCAN+rVV10 differs by 4% on 22 barriers (of 74 meV per formula unit on average).", "In undoped crystals, on 24 barriers (of 106 meV per formula unit on average), the differences from the RPA are 5% for r²SCAN+rVV10, 7% for r²SCAN, 5% for PBEsol, 9% for LDA and 12% for HSE06.", "The free path is searched twice, the second time harder, and the lower sound one is kept. ", "Our DFT code warns that the Berry phases' mesh is coarse, but 2×2×4 k-points changed 15 polarisations by 0.3% at most.", "Another quasi-random arrangement of the dopants changed 48 uniform barriers by 11% on average, and 37 meV per formula unit at most."], "starting_state": {"r²SCAN+rVV10": {"a_b_c_A": [5.312, 5.064, 5.104], "volume_per_cation_site_A3": 34.32, "by_element": {"Sb": {"coordination": 4.3, "bond_A": 2.122, "bader_charge_e": 1.99}, "Hf": {"coordination": 6.4, "bond_A": 2.121, "bader_charge_e": 2.72}, "O": {"coordination": 3.2, "bond_A": 2.122, "bader_charge_e": -1.36}}, "mean_anion_shifts_from_fluorite_A": {"tetragonal_along_a": 0.369, "polar_along_c": 0.237, "antipolar_along_c": 0.293}}, "gap_eV": {"r²SCAN+rVV10": 2.8, "HSE06": 3.49}}, "uniform_reversal": {"by the tetragonal structure": {"motion": "The threefold oxygens go back through their fluorite sites, and the same layers end polar.", "no_band_to_a_reversed_state": "In r²SCAN+rVV10 the reversed state relaxed to a structure nearer to the tetragonal phase. It ended 0.42 Å rms from the pure tetragonal phase, with 7 atoms over 0.7 Å from its sites, and 37% of the way to the antipolar phase.", "r²SCAN+rVV10": {"tetragonal_minimum": "a distorted one, in which only 49% of the Hf and Zr that could have eight bonds keep them", "anions'_mean_travel_against_the_cations_A": 0.221, "effective_charge_of_an_anion_over_that_travel_e": -1.89, "images": {"charge_switched_uC_per_cm2": [0.0, 6.0, 14.1, 22.1, 29.5, 34.2, 37.2], "energy_meV_per_formula_unit": [0.0, 13.2, 38.5, 50.3, 42.2, 27.0], "largest_force_left_eV_per_A": 0.06}}, "top": {"r²SCAN+rVV10": {"a_b_c_A": [5.288, 5.095, 5.11], "volume_per_cation_site_A3": 34.42, "by_element": {"Sb": {"coordination": 4.4, "bond_A": 2.143, "bader_charge_e": 2.0}, "Hf": {"coordination": 6.2, "bond_A": 2.113, "bader_charge_e": 2.73}, "O": {"coordination": 3.1, "bond_A": 2.119, "bader_charge_e": -1.36}}, "mean_anion_shifts_from_fluorite_A": {"tetragonal_along_a": 0.324, "polar_along_c": 0.101, "antipolar_along_c": 0.16}}, "gap_eV": {"r²SCAN+rVV10": 3.1, "HSE06": 3.8}}}, "with the layers changing roles": {"motion": "The spacer layers turn polar as the polar ones turn into spacers. Halfway is the Pbcn structure, or the tetragonal one where the antipolar shift vanishes.", "barrier_meV_per_formula_unit": {"r²SCAN+rVV10": 60.6, "PBEsol": 50.8, "HSE06": 45.0}, "HSE06_along_the_band": {"about": "The r²SCAN+rVV10 top is image 9, where the start is 0. HSE06 was run on each inner image whose r²SCAN+rVV10 energy over the start is positive and exceeds 80% of HSE06's at that top, and its highest counts as its top. Its own path wasn't relaxed.", "energy_by_image_meV_per_formula_unit": {"5": 14.7, "6": 20.3, "7": 28.7, "8": 37.0, "9": 41.5, "10": 43.9, "11": 45.0, "12": 44.9, "13": 43.5, "the band's end": 42.9}}, "another_way": "In r²SCAN+rVV10 this band keeps an antipolar shift halfway, as the Pbcn structure does. A second band to the same state, begun by the tetragonal structure, has a barrier of 56.6 meV per formula unit. So this route's other values aren't for the lowest way to that state. It's also under the other routes' barriers to reversal.", "polarisation_uC_per_cm2": {"r²SCAN+rVV10": 34.5, "r²SCAN": 32.2, "PBEsol": 35.4, "LDA": 37.4}, "steepest_slope_as_a_field_there_and_back_MV_per_cm": {"r²SCAN+rVV10": [8.7, 3.4], "r²SCAN": [9.8, 2.5], "PBEsol": [8.9, 3.3]}, "reversed_state's_energy_meV_per_formula_unit": {"r²SCAN": 45.4, "PBEsol": 40.1, "LDA": 41.8}, "no_field": "In LDA the band takes another way, or is too irregular for one.", "antipolar_shift_near_halfway_A": {"r²SCAN+rVV10": 0.28, "r²SCAN": 0.29, "PBEsol": 0.16, "LDA": 0.12}, "r²SCAN+rVV10": {"anions'_mean_travel_against_the_cations_A": 0.411, "effective_charge_of_an_anion_over_that_travel_e": -1.89, "images": {"charge_switched_uC_per_cm2": [0.0, 3.0, 7.3, 12.6, 18.7, 24.7, 30.1, 35.4, 40.6, 46.5, 51.7, 57.0, 61.3, 65.6, 69.1], "energy_meV_per_formula_unit": [0.0, 2.6, 10.5, 19.2, 29.5, 39.5, 47.9, 55.7, 59.9, 60.8, 59.1, 55.5, 53.5, 50.3], "largest_force_left_eV_per_A": 0.08}}, "top": {"r²SCAN+rVV10": {"a_b_c_A": [5.409, 5.073, 5.145], "volume_per_cation_site_A3": 35.29, "by_element": {"Sb": {"coordination": 4.3, "bond_A": 2.121, "bader_charge_e": 2.0}, "Hf": {"coordination": 5.8, "bond_A": 2.094, "bader_charge_e": 2.73}, "O": {"coordination": 2.9, "bond_A": 2.101, "bader_charge_e": -1.36}}, "mean_anion_shifts_from_fluorite_A": {"tetragonal_along_a": 0.402, "polar_along_c": -0.034, "antipolar_along_c": 0.258}}, "gap_eV": {"r²SCAN+rVV10": 2.97, "HSE06": 3.66}}}, "across the cation planes": {"motion": "The threefold oxygens go on through a plane of cations, by the Pbcm structure. That moves charge the opposite way to the other two routes.", "barrier_meV_per_formula_unit": {"r²SCAN+rVV10": 181.0, "r²SCAN": 194.5, "PBEsol": 175.7, "LDA": 169.5, "HSE06": 210.6}, "polarisation_uC_per_cm2": {"r²SCAN+rVV10": 74.7, "r²SCAN": 76.2, "PBEsol": 73.7, "LDA": 73.2}, "steepest_slope_as_a_field_there_and_back_MV_per_cm": {"r²SCAN+rVV10": [17.5, 13.2], "r²SCAN": [18.5, 14.0], "PBEsol": [13.7], "LDA": [18.2, 13.5]}, "reversed_state's_energy_meV_per_formula_unit": {"r²SCAN+rVV10": 57.6, "r²SCAN": 62.9, "PBEsol": 53.2, "LDA": 50.1}, "r²SCAN+rVV10": {"anions'_mean_travel_against_the_cations_A": 0.769, "effective_charge_of_an_anion_over_that_travel_e": -2.18, "images": {"charge_switched_uC_per_cm2": [0.0, 7.8, 20.9, 37.9, 57.0, 77.5, 96.0, 114.1, 130.3, 142.3, 149.4], "energy_meV_per_formula_unit": [0.0, 11.1, 53.1, 114.7, 165.3, 181.1, 169.8, 132.8, 88.1, 63.8, 57.6], "largest_force_left_eV_per_A": 0.05}}, "top": {"r²SCAN+rVV10": {"a_b_c_A": [5.316, 5.001, 5.037], "volume_per_cation_site_A3": 33.48, "by_element": {"Sb": {"coordination": 4.1, "bond_A": 2.115, "bader_charge_e": 1.97}, "Hf": {"coordination": 6.2, "bond_A": 2.122, "bader_charge_e": 2.71}, "O": {"coordination": 3.1, "bond_A": 2.113, "bader_charge_e": -1.35}}, "mean_anion_shifts_from_fluorite_A": {"tetragonal_along_a": 0.379, "polar_along_c": 0.632, "antipolar_along_c": 0.622}}, "gap_eV": {"r²SCAN+rVV10": 2.02, "HSE06": 2.69}}}}, "easiest_uniform_route": {"r²SCAN+rVV10": "with the layers changing roles", "PBEsol": "with the layers changing roles", "HSE06": "with the layers changing roles", "note": "r²SCAN+rVV10 counts the second band with the layers changing roles. The other methods have only the first bands."}, "lowest_free_path_found": {"search": "PET-MAD relaxed 8 paths, towards 2 reversed states. The one that was kept, by its r²SCAN+rVV10 top, began as the route with the layers changing roles, taken as a moving front. It has 3 high summits in PET-MAD, of which r²SCAN+rVV10 refined 1. No path began from the second, lower band with the layers changing roles, which might have led to a lower one.", "barrier_meV_per_formula_unit": {"r²SCAN+rVV10": 48.9, "r²SCAN": 45.4, "PBEsol": 40.5, "LDA": 41.7, "HSE06": 42.8}, "r²SCAN+rVV10": {"barrier_eV_per_cell": 1.56, "barrier_over_the_lowest_uniform_one": 0.86, "rows_of_oxygen_at_the_top": {"under a fifth of the way": 0, "on their way": 2, "over four fifths of the way": 14}}, "top": {"r²SCAN+rVV10": {"a_b_c_A": [5.294, 5.092, 5.135], "volume_per_cation_site_A3": 34.61, "by_element": {"Sb": {"coordination": 4.8, "bond_A": 2.152, "bader_charge_e": 2.01}, "Hf": {"coordination": 6.3, "bond_A": 2.117, "bader_charge_e": 2.72}, "O": {"coordination": 3.2, "bond_A": 2.124, "bader_charge_e": -1.36}}, "mean_anion_shifts_from_fluorite_A": {"tetragonal_along_a": 0.345, "polar_along_c": -0.152, "antipolar_along_c": 0.237}}, "gap_eV": {"r²SCAN+rVV10": 2.86, "HSE06": 3.57}}}, "changes": {"from": "HfO2, stress-free", "the barrier to uniform reversal with the layers changing roles, in meV per formula unit": {"r²SCAN+rVV10": -32.2, "HSE06": -7.0, "methods_agree_on_the_sign": "yes among these, but there is no value in PBEsol and LDA"}, "the barrier to uniform reversal across the cation planes, in meV per formula unit": {"r²SCAN+rVV10": 13.3, "r²SCAN": 12.5, "PBEsol": 5.2, "LDA": 3.3, "HSE06": 10.5, "methods_agree_on_the_sign": "yes"}, "the barrier on the lowest free path found, in meV per formula unit": {"methods_agree_on_the_sign": "yes", "note": "The two paths lead to different reversed states, by different routes, which the methods can rank differently."}, "the polarisation that reverses across the cation planes, in μC/cm²": {"r²SCAN+rVV10": 6.5, "r²SCAN": 6.9, "PBEsol": 6.0, "LDA": 5.8, "methods_agree_on_the_sign": "yes"}}, "r²SCAN+rVV10_structure_at_the_top_with_the_layers_changing_roles": {"cell_A": [[10.818, 0.0, 0.0], [0.0, 10.145, 0.0], [0.0, 0.0, 10.29]], "fractional_positions": {"Sb": "0.0081 0.9990 0.0145; 0.2245 0.4993 0.2621; 0.4668 0.2387 0.2731; 0.5346 0.4978 0.5170; 0.4809 0.7360 0.7527; 0.7425 0.4993 0.2661", "Hf": "0.0240 0.0053 0.5246; 0.9899 0.2497 0.2723; 0.9781 0.2692 0.7872; 0.0071 0.5176 0.0167; 0.0293 0.4985 0.5182; 0.9875 0.7604 0.2714; 0.9801 0.7578 0.7677; 0.2289 0.0142 0.2487; 0.2371 0.9889 0.7614; 0.2512 0.2264 0.9856; 0.2823 0.2534 0.5309; 0.2210 0.5002 0.7725; 0.2711 0.7470 0.0161; 0.2691 0.7637 0.5003; 0.5129 0.9889 0.0115; 0.5187 0.9954 0.5269; 0.4867 0.2638 0.7798; 0.5281 0.4998 0.0195; 0.4813 0.7441 0.2613; 0.7282 0.0091 0.2732; 0.7387 0.9980 0.7684; 0.7319 0.2411 0.0098; 0.7824 0.2533 0.5284; 0.7372 0.5033 0.7750; 0.7619 0.7651 0.0257; 0.7793 0.7602 0.5175", "O": "0.1471 0.1689 0.1438; 0.0820 0.1067 0.3678; 0.1812 0.1071 0.6116; 0.1070 0.1339 0.8661; 0.0467 0.4151 0.1786; 0.1716 0.3787 0.4226; 0.0882 0.3828 0.6681; 0.1393 0.3815 0.9197; 0.1584 0.6273 0.1120; 0.0914 0.6136 0.3623; 0.1962 0.6107 0.6096; 0.0821 0.6216 0.8608; 0.0903 0.8911 0.1615; 0.1642 0.8803 0.3999; 0.0999 0.8735 0.6601; 0.1553 0.8847 0.9165; 0.3666 0.0935 0.0971; 0.3308 0.1270 0.3728; 0.4384 0.1512 0.6146; 0.3441 0.1271 0.8465; 0.4285 0.3518 0.4291; 0.3373 0.3675 0.6885; 0.3998 0.3553 0.9493; 0.4158 0.6291 0.1091; 0.3319 0.6398 0.3584; 0.3316 0.6215 0.8710; 0.3365 0.8581 0.1654; 0.4268 0.8568 0.4143; 0.3485 0.8938 0.6352; 0.4088 0.8622 0.8923; 0.6449 0.1008 0.1157; 0.5762 0.1112 0.3640; 0.6807 0.1064 0.6105; 0.5897 0.1228 0.8760; 0.6158 0.3696 0.1457; 0.6756 0.3917 0.4345; 0.5962 0.3798 0.6683; 0.6398 0.3775 0.8985; 0.6713 0.6125 0.1044; 0.5931 0.6010 0.3402; 0.6884 0.6162 0.6162; 0.5860 0.6189 0.8671; 0.5896 0.8618 0.1450; 0.6670 0.8807 0.4086; 0.6002 0.8775 0.6639; 0.6596 0.8859 0.9079; 0.8689 0.2139 0.1333; 0.8351 0.1356 0.3732; 0.9342 0.1488 0.6247; 0.8320 0.1476 0.8623; 0.9256 0.3645 0.4233; 0.8462 0.3791 0.6703; 0.8846 0.3934 0.9209; 0.9167 0.6616 0.1120; 0.8399 0.6498 0.3663; 0.9354 0.6451 0.6126; 0.8328 0.6495 0.8668; 0.8380 0.8876 0.1668; 0.9210 0.8756 0.4172; 0.8522 0.8835 0.6582; 0.9005 0.8816 0.9040"}}, "notes_on_the_results": {"doubts": ["In LDA the band with the layers changing roles settled on another way than in r²SCAN+rVV10, so its top (50.2 meV per formula unit) isn't counted as this route's barrier."]}, "run_times": ["tighter r²SCAN+rVV10 relaxations of the phases in our DFT code, 15 runs (93 atoms): 65 to 499 s each on 8 vCPUs (AMD EPYC, Intel Xeon).", "one route's r²SCAN+rVV10 relaxations and elastic bands in our DFT code, with starts and steps from PET-MAD, 4 runs (93 atoms): 839 to 1,892 s each on 8 vCPUs (AMD EPYC).", "a search for paths with PET-MAD, and its r²SCAN+rVV10 saddles in our DFT code, 2 runs (93 atoms): 859 to 1,509 s each on 16 vCPUs (AMD EPYC, Intel Xeon).", "r²SCAN+rVV10 single points in our DFT code, with a search for lower electronic states and Bader charges (93 atoms): 1,760 s on 16 vCPUs (AMD EPYC).", "the phases, bands and saddle relaxed again in r²SCAN, in our DFT code, with steps from PET-MAD (93 atoms): 2,373 s on 8 vCPUs (AMD EPYC).", "tighter r²SCAN relaxations of the phases in our DFT code (93 atoms): 2,180 s on 8 vCPUs (Intel Xeon).", "r²SCAN single points in our DFT code, with a search for lower electronic states (93 atoms): 400 s on 16 vCPUs (AMD EPYC).", "the phases, bands and saddle relaxed again in PBEsol, in our DFT code, with steps from PET-MAD (93 atoms): 1,945 s on 8 vCPUs (AMD EPYC).", "tighter PBEsol relaxations of the phases in our DFT code (93 atoms): 1,442 s on 8 vCPUs (Intel Xeon).", "PBEsol single points in our DFT code, with a search for lower electronic states (93 atoms): 130 s on 16 vCPUs (AMD EPYC).", "the phases, bands and saddle relaxed again in LDA, in our DFT code, with steps from PET-MAD (93 atoms): 2,594 s on 8 vCPUs (AMD EPYC).", "tighter LDA relaxations of the phases in our DFT code (93 atoms): 1,118 s on 8 vCPUs (Intel Xeon).", "LDA single points in our DFT code, with a search for lower electronic states (93 atoms): 93 s on 16 vCPUs (AMD EPYC).", "HSE06 single points in our DFT code, with a search for lower electronic states (93 atoms): 80 s on one H200.", "r²SCAN+rVV10 single points in our DFT code, with a search for lower electronic states and Berry phases (93 atoms): 1,417 s on 16 vCPUs (AMD EPYC).", "r²SCAN single points in our DFT code, with a search for lower electronic states and Berry phases (93 atoms): 1,093 s on 16 vCPUs (AMD EPYC).", "PBEsol single points in our DFT code, with a search for lower electronic states and Berry phases (93 atoms): 300 s on 16 vCPUs (AMD EPYC).", "LDA single points in our DFT code, with a search for lower electronic states and Berry phases (93 atoms): 317 s on 16 vCPUs (AMD EPYC).", "r²SCAN+rVV10 single points in our DFT code, with a search for lower electronic states, 3 runs (93 atoms): 230 to 278 s each on 16 vCPUs (AMD EPYC, Intel Xeon).", "HSE06 single points in our DFT code, with a search for lower electronic states, 2 runs (93 atoms): 22 to 82 s each on one H100."]}